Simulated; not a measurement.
{"formula": "PuNI", "space_group": "P4/nmm", "property": "Bader charges", "method": {"name": "r²SCAN+rVV10, with Bader's analysis of the density", "program": "our DFT code", "known_error": "In our tests on over 100 crystals, our DFT code's and VASP's mean charges of an element differed by 0.01 e in the median, and by about 0.3 e at most, in perchlorates, where our DFT code's match a calculation with all the electrons."}, "notes": ["A Bader charge is not an oxidation state: in a salt it's usually smaller, and in an alloy it also counts how the atoms share the space.", "Our own script averages the atoms' charges, and gives any maximum of the density on a bond between two like atoms of a non-metal or metalloid to those atoms.", "The remaining notes are on the crystal's structure and ground state.", "A partly filled 5f shell has several states in r²SCAN, and a calculation can end in one that is up to 0.1 eV per atom above the lowest, with another gap and another ranking of the magnetic orders.", "r²SCAN puts the filled 5f levels of plutonium too high and the empty ones too low, so the real gap may be much wider than r²SCAN's, as it was by 1.5 to 2 eV in our tests of three dioxides.", "The ground state leaves out spin–orbit coupling, which may narrow its gap.", "r²SCAN+rVV10 can choose the wrong magnetic order, or give one to a crystal that really has none."], "caution": "The crystal's structure or ground state is in some doubt; see the notes after the results.", "structure": {"origin_choice": 2, "cell": {"a": 3.951, "c": 9.115}, "sites": [["Pu", "2c", 0.25, 0.25, 0.1203], ["N", "2a", 0.75, 0.25, 0], ["I", "2c", 0.25, 0.25, 0.6718]], "relaxed_in": "r²SCAN+rVV10", "starting_structure": "a calculated one, made by putting other elements into a structure from the Materials Project or the Crystallography Open Database and relaxing it with the learned potential PET-OMat"}, "values": {"mean_charges_e": {"Pu": 2.03, "N": -1.43, "I": -0.59}, "mean_basin_volumes_Å3": {"Pu": 18.3, "N": 11.9, "I": 41.0}}, "ground_state": {"method": "r²SCAN+rVV10", "program": "our DFT code", "energy_above_hull_meV_per_atom": null, "magnetic_order": "ferromagnetic", "kind_of_order_is_decided_in_this_method": false}, "notes_on_the_results": {"notes": ["The remaining notes are on the crystal's structure and ground state.", "The ground state's moments on plutonium are the spins alone, without the orbital moments that spin–orbit coupling brings. The real moments on plutonium, and their order, may be quite different, or they may vanish.", "The magnetic order is undecided, since the lowest states are too close to rank with confidence.", "An order of the f orbitals shifts atoms by up to 0.03 Å, which is averaged out in the structure that is given.", "The f electrons can settle in several states here, and a plain start needn't reach the lowest. So after a first relaxation and search of the magnetic orders, our DFT code searched for it, on coarse settings and with no symmetry imposed. The r²SCAN+rVV10 structure and order were then found again, starting from that search's orbitals, which may have less symmetry than the structure that is given. A lower state may still exist, as in a larger cell. The crystal isn't compared with competing phases, since their orbitals weren't searched in that way. The ground state wasn't run with spin–orbit coupling, since such a run can't be started from chosen orbitals here."]}, "run_times": {"this_property": ["Our DFT code, r²SCAN+rVV10 single point with Bader charges (6 atoms, 648 k-points, spin-polarised): 21 min on 4 vCPUs (Intel Xeon)."]}}